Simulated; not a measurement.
{"formula": "SrCaSi", "space_group": "Pnma", "property": "elastic stiffness", "method": {"name": "r²SCAN, from the stresses under strains of about 1% with the atoms relaxed, at 0 K", "program": "dft", "known_error": "In our tests of r²SCAN on semiconductors and insulators without moments, the bulk modulus was typically 6% from the measured one (167 crystals), and the shear modulus 4%, mostly too high (57)."}, "notes": ["The constants are the independent ones, in Voigt's notation, with x along a and y in the plane of a and b.", "The first three moduli are a polycrystal's, as Hill's means of Reuss's and Voigt's bounds, and they give the sound speeds and the Debye temperature. The hydrostatic bulk modulus is a single crystal's, in the limit of zero pressure. The minimum conductivity is Cahill's estimate of what vibrations alone would carry in the same solid fully disordered, at high temperature, and isn't the crystal's.", "An elastically stable crystal can still have unstable vibrations."], "values": {"bulk_modulus_GPa": 37.2, "shear_modulus_GPa": 25.0, "young_modulus_GPa": 61.2, "poisson_ratio": 0.23, "elastically_stable": true, "elastic_constants_GPa": {"C11": 64.9, "C12": 18.6, "C13": 19.7, "C22": 72.1, "C23": 29.9, "C33": 63.0, "C44": 28.3, "C55": 23.2, "C66": 31.7}, "density_g_per_cm3": 2.85, "hydrostatic_bulk_modulus_GPa": 37.0, "bulk_modulus_bounds_GPa": [37.0, 37.4], "shear_modulus_bounds_GPa": [24.5, 25.4], "universal_anisotropy_index": 0.19, "bulk_over_shear_modulus": 1.49, "young_moduli_along_x_y_z_GPa": [57.3, 56.5, 48.2], "linear_compressibilities_along_x_y_z_per_TPa": [10.5, 7.39, 9.07], "longitudinal_sound_speed_km_per_s": 4.98, "transverse_sound_speed_km_per_s": 2.96, "mean_sound_speed_km_per_s": 3.28, "debye_temperature_K": 313, "minimum_lattice_thermal_conductivity_W_per_m_K": 0.62}, "structure": {"cell": {"a": 8.098, "b": 4.933, "c": 9.097}, "sites": [["Sr", "4c", 0.0222, 0.25, 0.1794], ["Ca", "4c", 0.1475, 0.25, 0.5744], ["Si", "4c", 0.2681, 0.25, 0.895]], "relaxed_in": "r²SCAN", "starting_structure": "a measured one from the Crystallography Open Database"}, "ground_state": {"method": "r²SCAN", "program": "dft", "energy_above_hull_meV_per_atom": 0, "magnetic_order": "none"}, "notes_on_the_results": {"notes": ["The remaining notes are on the crystal's structure and ground state.", "At its size, the gap in r²SCAN is typically 20 to 40% too narrow, by our tests, and can be under half the real one."]}, "run_times": {"this_property": ["r²SCAN relaxation in a fixed cell for the elastic constants, 7 runs (12 atoms, 144 k-points): from 14 s to 17 s (both of those: 3 steps) on 16 vCPUs (AMD EPYC), summing to 1.8 min."]}}